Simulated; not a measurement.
{"formula": "Sc3SiTe2", "space_group": "C2/m", "property": "band gap", "method": {"name": "HSE06, without phonons or spin–orbit coupling, but for the values that name the coupling", "program": "dft", "known_error": "In our tests HSE06 closed several narrow gaps, of up to 0.3 eV, and an optical one of 0.75 eV. A zero can also be false where the real crystal has a lower symmetry."}, "notes": ["The calculation keeps the crystal's symmetry, so it could miss a gap that needs orbitals or charges to order, or atoms to pair."], "values": {"band_gap_eV": 0.0, "band_gap_with_spin_orbit_eV": 0.0}, "structure": {"cell": {"a": 7.023, "b": 12.166, "c": 7.117, "beta": 109.2}, "sites": [["Sc", "4i", 0.285, 0, 0.782], ["Sc", "8j", 0.2465, 0.3214, 0.7772], ["Si", "4g", 0, 0.3322, 0], ["Te", "2a", 0, 0, 0], ["Te", "2d", 0, 0.5, 0.5], ["Te", "4h", 0, 0.1602, 0.5]], "relaxed_in": "r²SCAN", "starting_structure": "a calculated one from the Alexandria database"}, "ground_state": {"method": "r²SCAN", "program": "dft", "energy_above_hull_meV_per_atom": 3, "band_gap_eV": 0.0, "band_gap_with_spin_orbit_eV": 0.0, "magnetic_order": "none"}, "notes_on_the_results": {"notes": ["When HSE06 is made self-consistent with spin–orbit coupling, there is still no gap."]}, "run_times": {"this_property": ["HSE06 single point with band energies (12 atoms, 4×4×4 k-mesh, bands at 4 k-points): 2.3 min on 16 vCPUs (AMD EPYC).", "r²SCAN+SOC single point with band energies (12 atoms, 96 k-points, with a search for the band edges over many further k-points): 38 s on 16 vCPUs (AMD EPYC).", "HSE06+SOC single point with band energies (12 atoms, 4×4×4 k-mesh, bands at 3 k-points): 21 min on 32 vCPUs (AMD EPYC).", "Together these used 12 vCPU-hours."]}}